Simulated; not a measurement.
{"formula": "La2Ir4SbAs3", "space_group": "P-4m2", "property": "optical response and colour of a metal", "method": {"name": "r²SCAN", "program": "dft", "known_error": "In our tests on 21 metals, its reflectance near 633 nm missed the measured one by 4 percentage points in the median, but by 19 to 28 in copper, TiN and AuAl₂, and in an earlier test by 38 in VN."}, "notes": ["The spectrum is that of independent particles, without local fields or spin–orbit coupling. The free electrons' damping isn't calculated, but taken as 0.1 eV. The transitions between bands are smeared by 0.1 eV, and their lifetimes, which would smooth peaks and dips, are left out.", "A reflectance is a flat surface's at normal incidence, and the colour is that of its mirror reflection in daylight. They and ε are means over polarisations. The film is free-standing and has that mean ε, and the sunlight is AM1.5G. The sphere is far smaller than the wavelength, and a value for a range is a mean over photon energy.", "r²SCAN misplaces the f levels of La, so the transitions from or to them are unreliable.", "The lowest plasmon is taken as the first energy at which ε₁ rises through zero with an ε₂ under 2, or under 5 if that zero is sharp. The strongest peak of energy loss can lie far higher. Over 8 eV ε₁ often grazes zero, so the plasmon can be many eV wide, and another zero could have counted. Its energy hasn't been tested against measurement."], "structure": {"cell": {"a": 4.315, "c": 10.445}, "sites": [["La", "2g", 0, 0.5, 0.2418], ["Ir", "1a", 0, 0, 0], ["Ir", "1b", 0.5, 0.5, 0], ["Ir", "2g", 0, 0.5, 0.6329], ["Sb", "1c", 0.5, 0.5, 0.5], ["As", "1d", 0, 0, 0.5], ["As", "2g", 0, 0.5, 0.8659]], "relaxed_in": "r²SCAN", "starting_structure": "a calculated one from the Alexandria database"}, "values": {"unscreened_plasma_energy_of_free_electrons_eV": 3.31, "polarisation_of_plasmon_and_onset": "none, as they are those of the mean ε", "lowest_plasmon_eV": 16.73, "interband_onset_eV": null, "reflectance_percent": {"450 nm": 42, "550 nm": 45, "633 nm": 49, "650 nm": 49}, "permittivity_at_633_nm": {"ε1": 4.1, "ε2": 18}, "interband_ε2": {"0.5 eV": 42, "0.75 eV": 22, "1 eV": 21, "1.25 eV": 20, "1.5 eV": 18, "2 eV": 17, "3 eV": 12, "5 eV": 9.8}, "colour_CIELAB": {"L*": 73, "a*": 0, "b*": 4, "C*": 4}, "sunlight_absorbed_by_an_opaque_piece_percent": 50, "daylight_through_a_10_nm_film_percent": 28, "width_of_hyperbolic_range_eV": 0.0, "absorption_of_a_small_sphere_in_water_um2_per_um3": {"400 to 700 nm": 14, "700 to 1350 nm": 5.8}, "mean_interband_ε2_from_800_to_2500_nm": 23}, "ground_state": {"method": "r²SCAN", "program": "dft", "energy_above_hull_meV_per_atom": 91, "magnetic_order": "none"}, "notes_on_the_results": {"notes": ["The free electrons' plasma energy is 3.31 eV (3.3 across c and 3.4 along c). The mean ε₁ first rises through zero at 0.87 eV, but with an ε₂ of 21 that is too damped to count as a plasmon. The lowest zero that is sharp, or has little loss, is the plasmon at 16.73 eV.", "The mean ε₂ of the transitions between bands is already over 1 at 0.3 eV, the lowest energy that is looked at, so no onset is given. A clear window, in which it stays under 1 just above the plasmon, is looked for only where the plasmon lies under 5 eV.", "The absorption of a small sphere of it in water has no strong, clear peak between 0.5 and 5 eV, but rises to 43 μm² per μm³ by 5 eV. The sphere's plasmon needs ε₁ near −3.5 and a small ε₂.", "From 5.84 eV to 6.78 eV, ε₁ is negative for one polarisation and positive for another, and that is the widest of several such stretches. But to count as hyperbolic it has to be larger in size than ε₂ in both, and no such range is 0.05 eV wide. Within that stretch it comes nearest at 6.44 eV, where ε is 1.2 + 10i across c and −0.92 + 8.4i along c."]}, "run_times": {"this_property": ["r²SCAN single point with independent-particle optics (10 atoms, 294 k-points, 147-point k-mesh for the optics, 177 bands, k·p interpolation between the k-points): 2.0 min on 4 vCPUs (AMD EPYC)."]}}